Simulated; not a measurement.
{"formula": "FrMo(SO4)2", "space_group": "P-3", "property": "Bader charges", "method": {"name": "r²SCAN+U (U = 2.7 eV on Mo), with Bader's analysis of the density", "program": "our DFT code", "known_error": "In our tests on over 100 crystals, our DFT code's and VASP's mean charges of an element differed by 0.01 e in the median, and by about 0.3 e at most, in perchlorates, where our DFT code's match a calculation with all the electrons."}, "notes": ["A Bader charge is not an oxidation state: in a salt it's usually smaller, and in an alloy it also counts how the atoms share the space.", "Our own script averages the atoms' charges, and gives any maximum of the density on a bond between two like atoms of a non-metal or metalloid to those atoms.", "The values leave out spin–orbit coupling.", "The remaining notes are on the crystal's structure and ground state.", "Nearly all the compounds of Fr from which the hull is built are copies of like elements' compounds, so a missing competing phase is likelier than usual.", "The gap in r²SCAN+U may be too narrow, but a U on Mo or W can also open a gap in a crystal that is really a metal.", "r²SCAN+U can choose the wrong magnetic order, or give one to a crystal that really has none."], "caution": "The crystal's structure or ground state is in some doubt; see the notes after the results.", "values": {"mean_charges_e": {"Fr": 0.95, "Mo": 2.15, "S": 4.1, "O": -1.41}, "mean_basin_volumes_Å3": {"Fr": 41.0, "Mo": 12.6, "S": 3.5, "O": 16.0}}, "structure": {"cell": {"a": 4.984, "c": 9.153}, "sites": [["Fr", "1a", 0, 0, 0], ["Mo", "1b", 0, 0, 0.5], ["S", "2d", "1/3", "2/3", 0.3071], ["O", "2d", "1/3", "2/3", 0.1484], ["O", "6g", 0.0697, 0.3707, 0.3617]], "relaxed_in": "r²SCAN+U (U = 2.7 eV on Mo)", "starting_structure": "a guess, made by putting other elements into another crystal's structure, with its cell estimated from like compounds, by learned potentials and a fit to DFT's volumes"}, "ground_state": {"method": "r²SCAN+U", "program": "our DFT code", "energy_above_hull_meV_per_atom": 0, "magnetic_order": "ferromagnetic", "kind_of_order_is_decided_in_this_method": false}, "notes_on_the_results": {"notes": ["The basins leave out 4% of the cell, where the density is under 0.001 electrons per bohr³.", "The remaining notes are on the crystal's structure and ground state.", "The magnetic order is undecided, since the lowest states are too close to rank with confidence."]}, "run_times": {"this_property": ["Our DFT code, r²SCAN+U single point with Bader charges (12 atoms, 256 k-points, spin-polarised): 15 s on 16 vCPUs (AMD EPYC)."]}}